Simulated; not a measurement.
{"formula": "Ca3Zn2In2", "space_group": "Cmmm", "property": "electric field gradients and quadrupole couplings", "method": {"name": "r²SCAN", "program": "dft", "known_error": "In our tests on 74 crystals, 83 quadrupole couplings of various elements lay typically 10% from the measured ones, and within 25% four times in five, though small ones can be far off."}, "notes": ["The gradients are for atoms at rest. Vzz is the tensor's principal value of largest size. A coupling is the size of eQVzz/h, for the isotope's tabulated quadrupole moment Q (Stone, IAEA, INDC(NDS)-0833, 2021). A site's number counts its element's sites in the structure's order.", "Spin–orbit coupling is left out, which can move the gradients at and beside In. In our tests it moved some heavy elements' by next to nothing, and Bi's in Bi₂Se₃ by over half."], "caution": "Some of these results are doubtful; see the notes after them.", "structure": {"cell": {"a": 4.248, "b": 22.45, "c": 3.735}, "sites": [["Ca", "2a", 0, 0, 0], ["Ca", "4i", 0, 0.1643, 0], ["Zn", "4j", 0, 0.2794, 0.5], ["In", "4j", 0, 0.4141, 0.5]], "relaxed_in": "r²SCAN", "starting_structure": "a calculated one from the Alexandria database"}, "values": {"sites": {"Ca1": {"Vzz_1e21_V_per_m2": -0.44, "asymmetry": 0.3, "isotope": "43Ca", "quadrupole_coupling_size_MHz": 0.435, "highest_NQR_line_MHz": 0.092}, "Ca2": {"Vzz_1e21_V_per_m2": -0.5, "asymmetry": 0.34, "isotope": "43Ca", "quadrupole_coupling_size_MHz": 0.488, "highest_NQR_line_MHz": 0.103}, "Zn": {"Vzz_1e21_V_per_m2": 6.64, "asymmetry": 0.02, "isotope": "67Zn", "quadrupole_coupling_size_MHz": 19.6, "highest_NQR_line_MHz": 5.87}, "In": {"Vzz_1e21_V_per_m2": 4.08, "asymmetry": 0.38, "Vzz_axis": "along c", "isotope": "115In", "quadrupole_coupling_size_MHz": 76.2, "highest_NQR_line_MHz": 12.5}}}, "ground_state": {"method": "r²SCAN", "program": "dft", "energy_above_hull_meV_per_atom": 37, "magnetic_order": "none"}, "notes_on_the_results": {"notes": ["At In, a coarser mesh of k-points changes the gradient by 8%.", "By Löwdin's projections, In's p orbital along the axis of Vzz holds 0.77 electrons, and the two across it 0.90 each on average. These counts move charge from anions to cations, so they compare only between sites with like neighbours, and to about 0.03 electron. In our tests an imbalance of under 0.2 electron followed the gradient poorly.", "At Ca1, Ca2 and Zn, a coarser mesh of k-points may change the gradient by up to a quarter, or by 0.04 × 10²¹ V/m² where it is small."]}, "run_times": {"this_property": ["r²SCAN single point with electric field gradients, 2 runs (7 atoms): 11 s (1,080 k-points) and 21 s (2,340 k-points) on 16 vCPUs (AMD EPYC).", "r²SCAN single point (7 atoms, 528 k-points): 22 s on 4 vCPUs (AMD EPYC).", "Together these used 10 vCPU-minutes."]}}